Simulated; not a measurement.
{"formula": "Cu2MgTiSe4", "space_group": "I-42m", "property": "large polarons", "method": {"name": "r²SCAN, by Fröhlich's model and Feynman's solution of it, from the band masses, the Born charges and the vibrations at Γ", "program": "dft", "known_error": "In our tests on six simple semiconductors and halides, the electrons' coupling lay within 20% of the value that follows from measurements in five (listed by Devreese, arXiv:cond-mat/0004497) and was half of it in CuCl (whose measured phonon we took from memory), and holes, edges of d or f bands and compounds of Pb, Bi or Po weren't tested."}, "notes": ["Spin–orbit coupling is left out. Where an edge is made of the levels of Se, other than s levels, it can change that carrier's mass severalfold, and the other values change with the mass.", "Masses are in electron masses, at the polar phonons' energy from each band edge, and α is the Fröhlich coupling. The model leaves out short-range forces, which can trap a carrier whatever its α.", "Here k is in the reciprocal vectors of the cell that is given.", "The remaining notes are on the crystal's structure and ground state.", "r²SCAN puts Cu's and Ag's filled d levels too high, so such a compound's gap is typically 0.6 to 1.1 eV too narrow, and can close."], "caution": "Some of these results are doubtful; see the notes after them.", "structure": {"cell": {"a": 5.737, "c": 11.089}, "sites": [["Cu", "4d", 0, 0.5, 0.25], ["Mg", "2a", 0, 0, 0], ["Ti", "2b", 0, 0, 0.5], ["Se", "8i", 0.2377, 0.2377, 0.3691]], "relaxed_in": "r²SCAN", "starting_structure": "a calculated one from the Alexandria database"}, "values": {"electron_frohlich_coupling": 0.476, "electron_polaron_binding_meV": 16, "electron_polaron_mass_m_e": 0.87, "hole_frohlich_coupling": null, "hole_polaron_binding_meV": null, "hole_polaron_mass_m_e": null, "mean_longitudinal_polar_phonon_meV": 33}, "ground_state": {"method": "r²SCAN", "program": "dft", "energy_above_hull_meV_per_atom": 73, "magnetic_order": "none"}, "notes_on_the_results": {"notes": ["ε∞ is 9.64 and ε₀ is 12.5, and 1/ε∞ − 1/ε₀, as a mean over directions, is 0.0243. The longitudinal polar modes that screen most lie between 18 and 43 meV.", "Electrons, at the zone-boundary point k = (0, 0, 1): the conductivity mass is 0.80, and α uses ⟨√m⟩² = 0.86. Summed over the polar modes, α is 0.48, and with a mean phonon of 33 meV the length √(ħ/2mω) is 11.6 Å. The polaron is bound by 15.8 meV, and its mass is 0.87. Another valley at Γ, 0.06 eV further from the gap, is left out.", "Holes, at the zone-boundary point k = (0, 0, 1): the conductivity mass is 1.6, and α uses ⟨√m⟩² = 1.4, over 2 bands. Summed over the polar modes, α is 0.60, and with a mean phonon of 33 meV the length √(ħ/2mω) is 9.1 Å. The polaron is bound by 19.9 meV, and its mass is 1.8. By direction and band, the masses run from about 0.59 to 3.6 or more, so one mass stands for them only roughly. None of these numbers for the holes counts as a value, since in r²SCAN another valley at a point near k = (0.47, 0.47, 0), or a flat stretch of the band, lies within 0.05 eV of their edge, and the model leaves that out.", "With so narrow a calculated gap, ε∞ and a light band's mass can be far off, and the polarons' values with them."]}, "run_times": {"this_property": ["r²SCAN DFPT Γ-point phonons, permittivity and Born charges with their ground state (8 atoms, 147 k-points, further k-points of its own for the field's response): 54 s on 16 vCPUs (Intel Xeon).", "r²SCAN single point with band energies, 7 runs (8 atoms, 147 k-points): from 11 s (bands at 3 k-points) to 38 s (bands at 49 k-points) on 4 vCPUs (Intel Xeon), summing to 2.3 min.", "Together these used 24 vCPU-minutes."]}}